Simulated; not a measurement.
{"formula": "MgMoO4", "space_group": "C2/m", "property": "relaxed structure and ground state", "method": {"name": "PBE+U (U = 4.38 eV on Mo)", "program": "dft", "in_general": "The crystal is relaxed with density functional theory in a plane-wave PAW code, using PBE+U, with spin. That is PBE, a GGA functional, with Dudarev's U of 2.4 eV on V, 2.8 eV on Cr, 3.9 eV on Mn, 3.5 eV on Fe, 3.32 eV on Co, 6.2 eV on Ni, 4.38 eV on Mo and 6.2 eV on W. DFT starts from a learned potential's guess (PET-MAD or PET-OMat) where that lies near the starting structure, and from the starting structure too where the guess goes far. A few collinear magnetic orders are tried wherever a moment survives, and the relaxation keeps the starting symmetry unless such an order, or an order of the orbitals, lowers it. All this is at 0 K, for perfectly ordered crystals, without zero-point energy, spin–orbit coupling or long-range dispersion forces. Each U acts on the metal's d orbitals, made orthogonal to its neighbours' orbitals. The values are those that Wang et al. use (2021, Sci. Rep. 11, 15496), but we refitted V's, Cr's and Fe's to measured enthalpies, since theirs act on other orbitals and are too strong on these. With a U the d electrons can settle in several states. So where a magnetic ion's electrons have a choice of orbitals, or a magnet has little or no gap, the DFT code searches for the lowest state within the cell. Where its orbitals have less symmetry than the crystal, the atoms are free to follow.", "caveats": ["The reference energies of O₂, F₂, Cl₂ and each metal with a U, and most values of U, were fitted to measured formation enthalpies, which may have included this crystal's."]}, "structure": {"cell": {"a": 10.414, "b": 9.421, "c": 7.102, "beta": 106.58}, "sites": [["Mg", "4g", 0, 0.1799, 0], ["Mg", "4i", 0.2014, 0, 0.3591], ["Mo", "4h", 0, 0.2516, 0.5], ["Mo", "4i", 0.2716, 0, 0.9063], ["O", "4i", 0.1414, 0, 0.0388], ["O", "4i", 0.2036, 0, 0.6484], ["O", "8j", 0.0423, 0.1535, 0.3057], ["O", "8j", 0.1334, 0.3454, 0.0274], ["O", "8j", 0.1405, 0.3564, 0.6069]], "relaxed_in": "PBE+U (U = 4.38 eV on Mo)", "starting_structure": "a measured one from the Crystallography Open Database", "before_relaxation": {"space_group": "C2/m", "cell": {"a": 10.157, "b": 9.246, "c": 7.03, "beta": 105.9}, "sites": [["Mg", "4g", 0, 0.1766, 0], ["Mg", "4i", 0.1986, 0, 0.3593], ["Mo", "4h", 0, 0.2534, 0.5], ["Mo", "4i", 0.2712, 0, 0.9047], ["O", "4i", 0.1393, 0, 0.0383], ["O", "4i", 0.2003, 0, 0.6318], ["O", "8j", 0.0387, 0.1513, 0.3036], ["O", "8j", 0.1309, 0.3482, 0.0225], ["O", "8j", 0.1342, 0.3573, 0.6113]]}}, "values": {"volume_Å3_per_atom": 13.91, "density_g_per_cm3": 3.67, "formation_energy_eV_per_atom": -2.397, "band_gap_eV": 3.75, "least_direct_gap_eV": 3.77, "magnetic_order": "none"}, "measured": ["Measured at 293 K: a = 10.157 Å, b = 9.246 Å, c = 7.030 Å and β = 105.90° (Gemmi et al., Journal of Applied Crystallography, 2015; COD 2300504). The relaxed volume is 5.2% larger. In the measured cell, the relaxed fractional coordinates put every atom within 0.12 Å of its measured place."], "notes_on_the_results": {"notes": ["Relaxed MgMoO₄: space group C2/m, 24 atoms in the primitive cell, 13.91 Å³ per atom, 3.67 g/cm³", "Neighbours: Mg1 and Mg2 have 6 O at 2.05 to 2.21 Å [MgO₆ octahedron, angles 80 to 99°]. Mo1 and Mo2 have 4 O at 1.75 to 1.86 Å [MoO₄ tetrahedron, angles 105 to 119°]. O1 has 1 Mo at 1.86 Å and 3 Mg (1 at 2.18 and 2 at 2.21 Å). O2, O4 and O5 have 1 Mo at 1.75 to 1.77 Å and 1 Mg at 2.05 to 2.09 Å. O3 has 1 Mo at 1.82 Å and 2 Mg at 2.10 and 2.15 Å. The shortest Mg–Mg distance is 3.27 Å and Mg–Mo 3.49 Å.", "Formation energy: −2.397 eV per atom, from hcp Mg (space group P6_3/mmc), Mo's fitted energy and O₂'s fitted energy.", "Magnetism: no moments survive from a start with parallel spins.", "Occupations of the d shells' natural orbitals, out of 1 for each spin, with U = 4.38 eV on Mo: Mo1, 0.42, 0.40 × 2, 0.39, 0.38 in both spins; Mo2, 0.41 × 2, 0.40, 0.39, 0.38 in both spins.", "Band gap (PBE+U): 3.75 eV, indirect, from the zone-boundary point k = (1, 0, 0) to Γ. The least direct gap is 3.77 eV, at Γ. Here k is in the reciprocal axes of the conventional cell."]}, "run_times": {"this_calculation": ["PBE+U single point, 2 runs (24 atoms): 13 s (36 k-points, spin-polarised) and 21 s (120 k-points) on 4 vCPUs (AMD EPYC).", "PBE+U relaxation (24 atoms, 36 k-points, 6 steps): 6 s on 16 vCPUs (AMD EPYC).", "PBE+U single point with band energies, 2 runs (24 atoms, 120 k-points): 6 s (bands at 20 k-points) and 15 s (bands at 75 k-points) on 16 vCPUs (AMD EPYC).", "Together these used 9.5 vCPU-minutes."]}}